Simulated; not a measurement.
{"material": "amorphous Ge₂₀As₇Se₇₃", "family": "chalcogenide glasses", "design": {"Ge": 20, "As": 7, "Sb": 0, "Si": 0, "Ga": 0, "chalcogens": {"Se": 100}}, "nominal_atomic_percent": {"Ge": 20, "As": 7, "Se": 73.0}, "method": "A learned potential (a NEP fitted to r²SCAN-D3) cooled 16 melts of about 400 atoms from 1400 K at 0.5 K/ps in LAMMPS. The melts were cooled under 0.1 GPa, which was then released. The densities and neighbours are the potential's, at 300 K, over the 16 that stayed amorphous. The mean coordination counts an atom's neighbours, which lie within 1.18 times the sum of the covalent radii. The neighbours are counted in the same way. The rest are means over small cells, which the potential quenched faster. r²SCAN-D3 in the DFT code relaxed the atoms without spin, in a cell whose volume the potential had set, and HSE06 was run on the result. A gap lies between a cell's highest filled and lowest empty levels at Γ. The gap without tail states leaves about four orbitals per hundred atoms out of each band. The formation energy is from the elements' crystals, with no correction. The quench is many orders of magnitude faster than any real melt's, and the glass has no hydrogen or pores, so a deposited film may be denser or lighter. This composition may crystallise or unmix when it is really melted. In tests r²SCAN-D3 lowered the potential's resting cells by 20 to 75 meV/atom, so the potential's structures are approximate.", "check_against_measurements": {"summary": "This method's density was compared with 44 bulk chalcogenide glasses. It was 5% low on average and 12% low at worst, and a change between any two was off by 4.4% (root mean square). Between like glasses of one series it did no better than keeping the volume of an atom constant. The error follows the composition, for a reason that is unchecked. Ge–As–Se glasses with at most 25% Ge and at least 60% Se were 6 to 10% too light and GeS₂ 12%, while selenides with 33 to 40% Ge were within 2%, glasses with Ga within about 3%, and tellurides 0 to 5% too light. The number density is the same quantity over the known mean mass, so it has the same errors. No deposited film was compared, and nor was any gap, formation energy or coordination number.", "properties": {"density": {"bar": "met", "least_change_taken_as_resolved": "13%"}, "number density": {"bar": "met", "least_change_taken_as_resolved": "13%"}}}, "density_g_per_cm3": {"mean": 3.96, "standard_error": 0.009}, "atoms_per_nm3": {"mean": 30.803, "standard_error": 0.069}, "mean_coordination": {"mean": 2.473, "standard_error": 0.001}, "formation_energy_ev_per_atom": {"mean": -0.108, "standard_error": 0.004}, "r2scan_gap_ev": {"mean": 1.07, "standard_error": 0.168}, "r2scan_gap_without_tail_states_ev": {"mean": 1.736, "standard_error": 0.033}, "hse06_gap_ev": {"mean": 1.536, "standard_error": 0.214}, "hse06_gap_without_tail_states_ev": {"mean": 2.324, "standard_error": 0.039}, "each_glass_density_g_per_cm3": [3.976, 3.903, 4.015, 3.967, 3.929, 4.0, 4.018, 3.967, 3.936, 3.995, 3.935, 3.937, 3.985, 3.936, 3.917, 3.943], "neighbours": {"As": {"As": {"number": 0.013, "distance_angstrom": 2.51}, "Ge": {"number": 0.011, "distance_angstrom": 2.441}, "Se": {"number": 2.984, "distance_angstrom": 2.436}}, "Ge": {"As": {"number": 0.004, "distance_angstrom": 2.441}, "Se": {"number": 3.996, "distance_angstrom": 2.388}}, "Se": {"As": {"number": 0.286, "distance_angstrom": 2.436}, "Ge": {"number": 1.095, "distance_angstrom": 2.388}, "Se": {"number": 0.623, "distance_angstrom": 2.365}}}, "small_cells": {"asked": 6, "relaxed": 6, "with_hse06": 6, "whose_relaxation_ended_early": 0, "with_crystalline_order": 0}, "run_times": ["a learned potential's quench at 0.5 K/ps in LAMMPS, 4 melts to a run, 4 runs (400 atoms): 6,047 to 6,236 s each on 4 vCPUs (AMD EPYC).", "a learned potential's quench of 6 small cells in LAMMPS (81 atoms): 169 s on 4 vCPUs (AMD EPYC).", "r²SCAN-D3 relaxation, 6 runs (77 to 81 atoms): 251 to 794 s each on 16 vCPUs (Intel Xeon).", "r²SCAN-D3 single point, 6 runs (77 to 81 atoms): 13 to 31 s each on 16 vCPUs (Intel Xeon).", "HSE06 single point, 6 runs (77 to 81 atoms): 60 to 91 s each on 16 vCPUs (Intel Xeon)."]}